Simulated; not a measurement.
{"title": "GeCl₃* + H* → GeCl₂* + HCl(g), at two bonded surface atoms (Ge–GeCl₃ and Ge–H) on otherwise H-covered Si(110)", "sort": "elimination from an adsorbed fragment", "process": "epitaxy on Si from the vapour, or its doping, pretreatment or contamination", "equation": "GeCl₃* + H* → GeCl₂* + HCl(g)", "surface": "H-covered Si(110): unreconstructed. Each dangling bond bears H, except at the reacting site. The site is two bonded surface atoms (Ge and Ge), of which the first bears GeCl₃ and the second H. In the equation, * marks a group on the surface.", "series": [{"series": "elimination from an adsorbed fragment, as the reaction changes (crystal: Si; face: (110); cover of the other sites: H; site: two bonded surface atoms; site's atoms: Ge and Ge)", "what_changes": "the reaction", "here": "GeCl₃* + H* → GeCl₂* + HCl(g), at two bonded surface atoms (Ge–GeCl₃ and Ge–H)"}, {"series": "elimination from an adsorbed fragment, as the face changes (reaction: GeCl₃* + H* → GeCl₂* + HCl(g); crystal: Si; cover of the other sites: H; site's atoms: Ge and Ge)", "what_changes": "the face", "here": "(110), at two bonded surface atoms (Ge–GeCl₃ and Ge–H)"}, {"series": "elimination from an adsorbed fragment, as the site's atoms change (reaction: GeCl₃* + H* → GeCl₂* + HCl(g); crystal: Si; face: (110); cover of the other sites: H; site: two bonded surface atoms)", "what_changes": "the site's atoms", "here": "at two bonded surface atoms (Ge–GeCl₃ and Ge–H)"}], "method": {"slab": "The slab has 5 atomic layers, and was built at the bulk's r²SCAN+rVV10 lattice constants. Its lowest layer is held, as is the underside's ending of H. The top's reconstruction and cover were chosen, and weren't tested against others. For this record DFT relaxed all but the 24 held atoms of the slab's 87 (Ge₃Si₅₈H₂₃Cl₃), in a periodic cell of 11.53 by 10.87 Å at 90° (1.25 nm²) that is 25 Å high. Any DFT that went into making the slab beforehand, as for its lattice constants, was done in our DFT code, another plane-wave PAW code.", "dft": "Plane-wave PAW DFT in VASP 6.6.1, with a cutoff of 500 eV, a 2×2 mesh of k-points shifted from Γ by 0.5 and 0.5 of a step, Gaussian smearing of 0.02 eV and a dipole correction. Each gas is one molecule in a box, at the same cutoff. The PAW datasets are VASP's Cl_h, Ge_d, H_GW and Si, whose projectors are applied in real space on slabs. Structures were converged on r²SCAN+rVV10's own forces, to 0.03 eV/Å unless a doubt says otherwise, by our optimiser, in which a learned potential only chooses the next point. Each energy is then a single point from a fresh start, with its total moment held at a whole number. Where a closed shell on a slab had orbitals that polarise easily, or a narrow gap, a start with opposed moments was tried too, and a triplet if that won, if the gap was narrow or, in r²SCAN+rVV10, if one atom had filled and empty levels close together. A molecule with a small gap was tried at other total moments. Other methods began from r²SCAN+rVV10's moments, and on a slab kept an open shell's total. The lowest state is given, and that search can miss a lower one. The values in HSE06-D3(BJ), rev-vdW-DF2 and RPBE are such single points on r²SCAN+rVV10's structures, and not those methods' own minima or saddles. RPBE has no dispersion term, so can put a state that dispersion binds, as it does a large adsorbed molecule, far too high. Short launches in RPBE start each run, seed its spins, and print the charges of r²SCAN+rVV10's orbitals, which they then hold still. Their energies and forces, of which VASP can warn, aren't used.", "search": "Paths were searched with the potential PET-MAD (PET-MAD-S 1.6, learned from r²SCAN without spin), with D3(BJ) added. From 6 choices of reacting atoms it relaxed 95 poses with the bonds half made, tried to climb from 4 of them to saddles, and drove the bonds from 10 other starts, and found 12 paths, repeats included. The choices were of these sorts: the group's Cl leaves with the other site's H; the group's Cl leaves with the other site's H, and its Ge atom bonds to that site. 2 of the lowest paths were then tried in DFT. The record gives one that runs downhill from the gas if there is one, and otherwise the lowest, preferring those without side reactions. Each saddle has a negative curvature in DFT, and was followed down on both sides. A lower path, or another reaction altogether, may exist.", "clusters": "A value “on a cluster” is the slab's in HSE06-D3(BJ), plus the named method's less HSE06-D3(BJ)'s on H9Cl3Ge3Si2, which is cut from each structure around the reacting atoms, with H on its 7 cut bonds. A gas is its own cluster. Those runs are PySCF's, all-electron and scalar-relativistic (X2C), with density fitting and no counterpoise correction. The functionals are in x2c-TZVPPall with added diffuse functions, and the VV10 and rVV10 terms are evaluated on densities that were converged without them. CCSD(T) is on restricted Hartree–Fock orbitals in x2c-TZVPPall, with a frozen core, and without the empty natural orbitals that MP2 and HSE06 hardly fill. MP2 adds those orbitals and the step to x2c-QZVPPall with diffuse functions, without extrapolating. Whatever the cluster leaves out, such as most of a molecule's binding by dispersion, stays the hybrid's. As a test of the cut, the change from r²SCAN+rVV10 to HSE06-D3(BJ) in the barrier differs by 0.02 eV between cluster and slab, or 1% of that value. In six other cases, ωB97M-V's values on a cluster lay a mean 0.07 eV (6%) from its values on the whole slab in our DFT code, mostly binding more, and 0.19 eV (25%) for one adsorption.", "zero_point_terms": "They are harmonic, from the vibrations of 10 atoms at and around the reacting bonds, with all the others held. Each is for r²SCAN+rVV10's own states, and needn't suit a method whose value is between others. DFT's are from central differences of 0.03 Å, which soften the turning of an X–H, so that a free H₂'s or HF's reads up to about 200i cm⁻¹. "}, "known_errors": ["This sort of step hasn't been checked against measurements. Where 17 of our saddles' energies from the gas were set against experiments, mostly for small molecules on silicon and metals, r²SCAN+rVV10 was off by 0.38 eV on average (70% of their mean size), and too low in 16. On the same structures the error was 0.30 eV (55%) in rev-vdW-DF2, 0.28 eV (51%) in RPBE. These checks, and any counts of repeated searches, are from calculations in our DFT code, another code. On our DFT code's structures for 81 cases, VASP's barriers and energies differed from that code's by a mean 0.016 eV in r²SCAN+rVV10 (1.4% of their mean size), by 0.009 eV or less in HSE06-D3(BJ) and RPBE (under 1%), and by 0.031 eV in rev-vdW-DF2 (3%). In the 38 quickest of 64 cases that were repeated whole, r²SCAN+rVV10's values differed by a median 0.013 eV (1%). But three of those searches ended with another path or site, and had values up to fourfold, or 1.5 eV, apart.", "In 94 random steps of this kind, a second search with two to four times the tries found a path more than 0.1 eV lower, or one with no barrier, in 6, where barriers averaged 1.0 eV. Six slower ones hadn't ended, and neither search can find a mechanism that wasn't among its routes.", "In our DFT code, a finer k-mesh moved barriers and reaction energies by under 0.01 eV on average (under 1%), and by 0.17 eV at most.", "Energies are electronic ones, extrapolated to no smearing, with no zero-point, thermal or entropy terms and no spin–orbit coupling. They hold for this slab and coverage, and the slab's size wasn't varied for this case."], "doubts": ["Some of these results are doubtful; see the notes after them."], "reacting_bonds": {"site_and_mechanism": "the group's Cl leaves with the other site's H, and its Ge atom bonds to that site", "bonds_to_form": ["Cl85–H83", "Ge84–Ge2"], "bonds_to_break": ["Ge84–Cl85", "Ge2–H83"]}, "outcome": "One saddle was found on the path.", "values": [{"quantity": "barrier", "definition": "The energy of the saddle less that of the surface before the step. The path itself starts 0.04 eV above the latter, and no barrier between those two was calculated.", "eV": {"r²SCAN+rVV10": 2.04, "CCSD(T) on a cluster": 2.19, "HSE06-D3(BJ)": 1.98, "rev-vdW-DF2": 1.67, "RPBE": 1.52, "ωB97M-V on a cluster": 2.19}, "agreement": "The slab's 3 methods with dispersion span 0.37 eV, or 18% of r²SCAN+rVV10's value.", "zero_point_term_to_add_eV": {"r²SCAN+rVV10": -0.06}}, {"quantity": "reverse barrier", "definition": "The energy of the saddle less that of the path's end.", "eV": {"r²SCAN+rVV10": 0.23, "CCSD(T) on a cluster": 0.31, "HSE06-D3(BJ)": 0.17, "rev-vdW-DF2": 0.04, "RPBE": 0.08, "ωB97M-V on a cluster": 0.18}, "agreement": "The slab's 3 methods with dispersion span 0.19 eV, or 83% of r²SCAN+rVV10's value.", "zero_point_term_to_add_eV": {"r²SCAN+rVV10": -0.03}}, {"quantity": "largest rise", "definition": "Each method's own largest rise from one state to a later one, between the reactants and the products, among the states that it calculated. In r²SCAN+rVV10 it's from the surface before the step to the products apart.", "eV": {"r²SCAN+rVV10": 2.06, "CCSD(T) on a cluster": 2.19, "HSE06-D3(BJ)": 2.08, "rev-vdW-DF2": 1.9, "RPBE": 1.52, "ωB97M-V on a cluster": 2.24}, "agreement": "The slab's 3 methods with dispersion span 0.18 eV, or 9% of r²SCAN+rVV10's value.", "zero_point_term_to_add_eV": {"r²SCAN+rVV10": -0.06}}, {"quantity": "reaction energy", "definition": "The energy of the products apart less that of the surface before the step. It's negative where the step releases energy. The surface after was relaxed from this path's end, and may not be in its lowest form.", "eV": {"r²SCAN+rVV10": 2.06, "CCSD(T) on a cluster": 2.11, "HSE06-D3(BJ)": 2.08, "rev-vdW-DF2": 1.9, "RPBE": 1.44, "ωB97M-V on a cluster": 2.24}, "agreement": "The slab's 3 methods with dispersion agree on the sign, and span 0.18 eV, or 9% of r²SCAN+rVV10's value. RPBE, without dispersion, has the same sign as r²SCAN+rVV10.", "zero_point_term_to_add_eV": {"r²SCAN+rVV10": -0.06}}, {"quantity": "reaction energy before anything leaves", "definition": "The energy of the path's end less that of the surface before the step.", "eV": {"r²SCAN+rVV10": 1.81, "CCSD(T) on a cluster": 1.88, "HSE06-D3(BJ)": 1.81, "rev-vdW-DF2": 1.64, "RPBE": 1.43, "ωB97M-V on a cluster": 2.01}, "agreement": "The slab's 3 methods with dispersion agree on the sign, and span 0.17 eV, or 9% of r²SCAN+rVV10's value. RPBE, without dispersion, has the same sign as r²SCAN+rVV10.", "zero_point_term_to_add_eV": {"r²SCAN+rVV10": -0.03}}, {"quantity": "desorption energy of what leaves", "definition": "The energy of the products apart less that of the path's end. It includes the surface's relaxation afterwards, and no barrier to it was searched for.", "eV": {"r²SCAN+rVV10": 0.25, "CCSD(T) on a cluster": 0.23, "HSE06-D3(BJ)": 0.27, "rev-vdW-DF2": 0.26, "RPBE": 0.01, "ωB97M-V on a cluster": 0.23}, "agreement": "The slab's 3 methods with dispersion agree on the sign, and span 0.02 eV, or 8% of r²SCAN+rVV10's value.", "zero_point_term_to_add_eV": {"r²SCAN+rVV10": -0.03}}], "rate_constants": {"about": "log₁₀ of rates in s⁻¹ over one saddle at one site, by harmonic transition-state theory. Each takes its method's energies, and r²SCAN+rVV10's quantum vibrations of the atoms that the zero-point terms cover, with those under 50 cm⁻¹ raised to that. The spread is that of the methods with dispersion. It isn't the whole error, since tunnelling, other paths, anharmonic motion and the other atoms' entropy are left out. None is given where a barrier is too low for the theory, or from a molecule that the method binds by under 3kT. They haven't been checked against measurements, and aren't rates of growth or etching.", "tables": [{"of": "From the surface before the step over the saddle.", "rates": [{"celsius": 400, "log10_per_second": {"r²SCAN+rVV10": -0.6, "CCSD(T) on a cluster": -1.7, "HSE06-D3(BJ)": -0.2, "rev-vdW-DF2": 2.1, "RPBE": 3.3, "ωB97M-V on a cluster": -1.8}, "spread_in_decades": 3.9}, {"celsius": 600, "log10_per_second": {"r²SCAN+rVV10": 2.9, "CCSD(T) on a cluster": 2.0, "HSE06-D3(BJ)": 3.2, "rev-vdW-DF2": 5.0, "RPBE": 5.9, "ωB97M-V on a cluster": 2.0}, "spread_in_decades": 3.0}, {"celsius": 800, "log10_per_second": {"r²SCAN+rVV10": 5.1, "CCSD(T) on a cluster": 4.4, "HSE06-D3(BJ)": 5.3, "rev-vdW-DF2": 6.8, "RPBE": 7.5, "ωB97M-V on a cluster": 4.4}, "spread_in_decades": 2.4}, {"celsius": 1000, "log10_per_second": {"r²SCAN+rVV10": 6.6, "CCSD(T) on a cluster": 6.0, "HSE06-D3(BJ)": 6.8, "rev-vdW-DF2": 8.0, "RPBE": 8.7, "ωB97M-V on a cluster": 6.0}, "spread_in_decades": 2.0}]}, {"of": "Backwards from the path's end over the saddle. The molecule can desorb instead, so this doesn't rank gases by how readily they react.", "rates": [{"celsius": 400, "log10_per_second": {"r²SCAN+rVV10": 10.7, "CCSD(T) on a cluster": 10.2, "HSE06-D3(BJ)": 11.2, "rev-vdW-DF2": null, "RPBE": null, "ωB97M-V on a cluster": 11.1}}, {"celsius": 600, "log10_per_second": {"r²SCAN+rVV10": null, "CCSD(T) on a cluster": null, "HSE06-D3(BJ)": 11.4, "rev-vdW-DF2": null, "RPBE": null, "ωB97M-V on a cluster": null}}]}]}, "notes": ["The first search's path had its top at +2.04 eV from the surface before the step in r²SCAN+rVV10, and a saddle at which none of the step's bonds was clearly changing. So the search was repeated from another seed. That gave a path whose saddles and end reach +2.04 eV, and whose last energy, with any further reactions, is +2.06 eV. It was less sound or not clearly better, so this record gives the first. The first's last energy is +2.06 eV.", "HSE06-D3(BJ)'s exact exchange is on VASP's coarser grid (PRECFOCK = Fast). "], "states": {"about": "All of these are r²SCAN+rVV10's, unless a key names another method. An atom's number is its place in the cell, and a bonded neighbour is any atom within about 1.3 times the sum of the covalent radii, which at a saddle can be a mere contact. Energies count from the surface before the step, with any arriving gas far away. An imaginary wavenumber is from DFT's curvature along a direction that the optimiser's model gave, so its size is roughly a lower limit. Stiff vibrations are the harmonic ones above 1300 cm⁻¹, of the atoms around the reacting bonds alone. A slab's gap and edges are those of the whole thin slab at its k-points, surface states and underside included, so they aren't the material's own. Those points omit Γ, so they can overstate even the slab's gap, and serve only to compare states. Where a molecule has no bound empty level, its LUMO is a state of its box. The dipole is the whole cell's, and is positive where its positive end is on top. Bader's charges are left out where their basins were doubtful, and on a slab with covalent bonds between like atoms, where their signs can mislead. Hirshfeld's are on another scale, and are usually several times smaller. ", "in_order": [{"state": "the surface before the step", "is": "a minimum", "energy_eV": 0.0, "lengths_Å": {"Cl85–H83": 5.87, "Ge84–Ge2": 3.81, "Ge84–Cl85": 2.16, "Ge2–H83": 1.53}, "stiff_vibrations_per_cm": [2088, 2171], "bonded_neighbours_Å": {"Ge2": "H83 1.53, Si4 2.37, Si14 2.39, Ge5 2.43", "H83": "Ge2 1.53", "Ge84": "Cl85 2.16, Cl87 2.16, Cl86 2.17, Ge5 2.49", "Cl85": "Ge84 2.16"}, "hirshfeld_charges_e": {"Ge2": 0.05, "H83": -0.05, "Ge84": 0.31, "Cl85": -0.1}, "gap_eV": {"r²SCAN+rVV10": 2.04, "HSE06-D3(BJ)": 2.48}, "band_edges_from_the_vacuum_eV": {"r²SCAN+rVV10": {"highest_filled": -6.01, "lowest_empty": -3.97}, "HSE06-D3(BJ)": {"highest_filled": -6.26, "lowest_empty": -3.78}}, "dipole_e_Å": -0.5}, {"state": "the path's start", "is": "a minimum", "energy_eV": 0.04, "lengths_Å": {"Cl85–H83": 3.12, "Ge84–Ge2": 3.7, "Ge84–Cl85": 2.17, "Ge2–H83": 1.53}}, {"state": "the saddle", "is": "a saddle", "energy_eV": 2.04, "lengths_Å": {"Cl85–H83": 1.32, "Ge84–Ge2": 3.51, "Ge84–Cl85": 4.43, "Ge2–H83": 2.32}, "angles_deg": {"Ge84–Cl85–H83": 53, "Ge2–H83–Cl85": 175, "Cl85–Ge84–Ge2": 53, "H83–Ge2–Ge84": 78}, "stiff_vibrations_per_cm": [2150, 2316], "bonded_neighbours_Å": {"Ge2": "Si4 2.42, Si14 2.47, Ge5 2.48", "H83": "Cl85 1.32", "Ge84": "Cl87 2.15, Cl86 2.15, Ge5 2.52", "Cl85": "H83 1.32"}, "hirshfeld_charges_e": {"Ge2": -0.03, "H83": 0.03, "Ge84": 0.34, "Cl85": -0.14}, "gap_eV": {"r²SCAN+rVV10": 0.96, "HSE06-D3(BJ)": 1.36}, "dipole_e_Å": -0.44}, {"state": "the path's end", "is": "a minimum", "energy_eV": 1.81, "lengths_Å": {"Cl85–H83": 1.29, "Ge84–Ge2": 2.47, "Ge84–Cl85": 4.79, "Ge2–H83": 4.53}, "stiff_vibrations_per_cm": [2183, 2788], "bonded_neighbours_Å": {"Ge2": "Si4 2.38, Si14 2.38, Ge5 2.46, Ge84 2.47", "H83": "Cl85 1.29", "Ge84": "Cl87 2.17, Cl86 2.20, Ge2 2.47, Ge5 2.48", "Cl85": "H83 1.29"}, "hirshfeld_charges_e": {"Ge2": -0.01, "H83": 0.07, "Ge84": 0.22, "Cl85": -0.09}, "gap_eV": {"r²SCAN+rVV10": 1.55, "HSE06-D3(BJ)": 2.01}, "dipole_e_Å": -0.49}, {"state": "the surface after the step", "is": "a minimum", "lengths_Å": {"Ge84–Ge2": 2.47}, "stiff_vibrations_per_cm": [2184], "bonded_neighbours_Å": {"Ge2": "Si4 2.37, Si14 2.38, Ge5 2.46, Ge84 2.47", "Ge84": "Cl86 2.17, Cl87 2.17, Ge2 2.47, Ge5 2.48"}, "hirshfeld_charges_e": {"Ge2": -0.01, "Ge84": 0.23}, "gap_eV": {"r²SCAN+rVV10": 1.59, "HSE06-D3(BJ)": 2.05}, "band_edges_from_the_vacuum_eV": {"r²SCAN+rVV10": {"highest_filled": -5.78, "lowest_empty": -4.19}, "HSE06-D3(BJ)": {"highest_filled": -6.02, "lowest_empty": -3.97}}, "dipole_e_Å": -0.41}, {"state": "the leaving gas", "is": "a molecule of HCl", "lengths_Å": {"Cl85–H83": 1.28}, "stiff_vibrations_per_cm": [2974], "bonded_neighbours_Å": {"H83": "Cl85 1.28", "Cl85": "H83 1.28"}, "hirshfeld_charges_e": {"H83": 0.11, "Cl85": -0.11}, "homo_lumo_gap_eV": {"r²SCAN+rVV10": 7.8, "HSE06-D3(BJ)": 8.31}}]}, "structures": {"about": "Positions in Å of the reacting groups and the atoms that hold them, with the vacuum along +z. The slab is periodic in its plane, so two bonded atoms may be printed a cell apart. The minima and saddles are r²SCAN+rVV10's.", "the path's start": "Ge2 3.76 1.30 14.90; Si4 1.88 2.73 14.88; Ge5 5.79 2.63 14.93; Si14 3.83 -0.03 12.93; H83 3.74 0.38 16.13; Ge84 5.80 3.20 17.33; Cl85 5.80 1.26 18.29; Cl86 7.49 4.21 18.20; Cl87 4.06 4.18 18.16", "the saddle": "Ge2 3.71 1.08 15.27; Si4 1.93 2.69 14.88; Ge5 5.65 2.47 14.62; Si14 3.86 0.04 13.03; H83 4.14 0.00 17.27; Ge84 5.68 3.45 16.94; Cl85 4.45 -0.53 18.44; Cl86 7.15 2.68 18.31; Cl87 3.97 3.81 18.20", "the path's end": "Ge2 3.77 1.31 14.86; Si4 1.87 2.75 14.84; Ge5 5.80 2.69 14.83; Si14 3.81 -0.12 12.96; H83 4.65 -1.36 18.41; Ge84 4.80 2.01 16.99; Cl85 4.01 -2.48 18.48; Cl86 5.94 0.67 18.30; Cl87 3.59 3.18 18.36"}, "notes_on_the_results": {"doubts": ["At the saddle none of the step's own bonds is clearly forming or breaking: each is either well beyond a bond's length or little changed by the unstable mode, in which Cl85 moves most. So it's either a very loose saddle or that of another motion on the way, such as a group's turning. Values that rest on it are this path's, and a better path may lie lower."]}, "run_times": ["relaxations with the learned potential PET-MAD and D3(BJ) (87 atoms): 27 s on 8 vCPUs (Intel Xeon).", "search for the step's paths with the learned potential PET-MAD and D3(BJ), 2 runs (87 atoms): 1,185 to 1,834 s each on 16 vCPUs (AMD EPYC).", "single points of a molecule or a capped cluster in HSE06-D3(BJ), ωB97M-V, r²SCAN+rVV10, in a triple-zeta basis, in PySCF, 3 runs (17 atoms): 101 to 130 s each on 16 vCPUs (AMD EPYC, Intel Xeon).", "CCSD(T) of a molecule or a capped cluster in a triple-zeta basis, with MP2 in a quadruple-zeta one, in PySCF, 4 runs (15 to 17 atoms): 779 to 2,073 s each on 16 vCPUs (AMD EPYC).", "single points of a molecule or a capped cluster in HSE06-D3(BJ), ωB97M-V, r²SCAN+rVV10, in a triple-zeta basis, in PySCF, 2 runs (2 to 15 atoms): 8 to 131 s each on 8 vCPUs (AMD EPYC).", "CCSD(T) of a molecule or a capped cluster in a triple-zeta basis, with MP2 in a quadruple-zeta one, in PySCF (2 atoms): 6 s on 8 vCPUs (AMD EPYC)."]}